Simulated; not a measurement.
{"formula": "CaAl2Sb2O7", "space_group": "R32", "property": "elastic stiffness", "method": {"name": "r²SCAN, from the stresses under strains of about 1% with the atoms relaxed, at 0 K", "program": "dft", "known_error": "In our tests of r²SCAN on semiconductors and insulators without moments, the bulk modulus was typically 6% from the measured one (167 crystals), and the shear modulus 4%, mostly too high (57)."}, "notes": ["The constants are the independent ones, in Voigt's notation, with x along a and y in the plane of a and b.", "The first three moduli are a polycrystal's, as Hill's means of Reuss's and Voigt's bounds, and they give the sound speeds and the Debye temperature. The hydrostatic bulk modulus is a single crystal's, in the limit of zero pressure. The minimum conductivity is Cahill's estimate of what vibrations alone would carry in the same solid fully disordered, at high temperature, and isn't the crystal's.", "An elastically stable crystal can still have unstable vibrations.", "The values leave out spin–orbit coupling.", "The remaining notes are on the crystal's structure and ground state.", "The gap in r²SCAN is typically 20 to 30% too narrow, by our tests."], "values": {"bulk_modulus_GPa": 68.4, "shear_modulus_GPa": 29.4, "young_modulus_GPa": 77.2, "poisson_ratio": 0.31, "elastically_stable": true, "elastic_constants_GPa": {"C11": 140, "C12": 70.6, "C13": 22.5, "C33": 118, "C44": 17.3, "C14": 1.7}, "density_g_per_cm3": 4.1, "hydrostatic_bulk_modulus_GPa": 66.9, "bulk_modulus_bounds_GPa": [66.9, 70.0], "shear_modulus_bounds_GPa": [26.1, 32.8], "universal_anisotropy_index": 1.3, "bulk_over_shear_modulus": 2.33, "young_moduli_along_x_y_z_GPa": [103, 103, 113], "linear_compressibilities_along_x_y_z_per_TPa": [4.0, 4.0, 6.94], "longitudinal_sound_speed_km_per_s": 5.12, "transverse_sound_speed_km_per_s": 2.68, "mean_sound_speed_km_per_s": 3.0, "debye_temperature_K": 360, "minimum_lattice_thermal_conductivity_W_per_m_K": 0.95}, "structure": {"cell": {"a": 5.271, "c": 22.7}, "sites": [["Ca", "3a", 0, 0, 0], ["Al", "6c", 0, 0, 0.4239], ["Sb", "6c", 0, 0, 0.2221], ["O", "3b", 0, 0, 0.5], ["O", "18f", -0.0004, 0.6311, 0.0654]], "relaxed_in": "r²SCAN", "starting_structure": "a calculated one, made by putting other elements into a structure from the Materials Project or the Crystallography Open Database and relaxing it with the learned potential PET-OMat"}, "ground_state": {"method": "r²SCAN", "program": "dft", "energy_above_hull_meV_per_atom": 54, "magnetic_order": "none"}, "run_times": {"this_property": ["r²SCAN relaxation in a fixed cell for the elastic constants, 4 runs (12 atoms, 108 k-points): from 6 s (1 step) to 99 s (6 steps) on 4 vCPUs, summing to 2.9 min.", "r²SCAN relaxation in a fixed cell for the elastic constants (12 atoms, 108 k-points, 6 steps): 17 s on 16 vCPUs (AMD EPYC).", "Together these used 16 vCPU-minutes."]}}